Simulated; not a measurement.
{"formula": "K2BaMgSb2", "space_group": "Pmc2_1", "property": "electric field gradients and quadrupole couplings", "method": {"name": "r²SCAN+rVV10", "program": "dft", "known_error": "In our tests on 74 crystals, 83 quadrupole couplings of various elements lay typically 10% from the measured ones, and within 25% four times in five, though small ones can be far off."}, "notes": ["The gradients are for atoms at rest. Vzz is the tensor's principal value of largest size. A coupling is the size of eQVzz/h, for the isotope's tabulated quadrupole moment Q (Stone, IAEA, INDC(NDS)-0833, 2021). A site's number counts its element's sites in the structure's order.", "Spin–orbit coupling is left out, which can move the gradients at and beside Sb. In our tests it moved some heavy elements' by next to nothing, and Bi's in Bi₂Se₃ by over half.", "The remaining notes are on the crystal's structure and ground state.", "Without spin–orbit coupling, a narrow gap in r²SCAN+rVV10 of a compound of Sb, Te, Hg or Tl can be too wide as well as too narrow.", "With spin–orbit coupling a gap in r²SCAN+rVV10 is usually too narrow, so it needn't be nearer the real one than the gap without."], "caution": "Some of these results are doubtful; see the notes after them.", "values": {"sites": {"K1": {"Vzz_1e21_V_per_m2": -1.83, "asymmetry": 0.32, "isotope": "39K", "quadrupole_coupling_size_MHz": 2.67, "highest_NQR_line_MHz": 1.36}, "K2": {"Vzz_1e21_V_per_m2": 1.48, "asymmetry": 0.37, "isotope": "39K", "quadrupole_coupling_size_MHz": 2.15, "highest_NQR_line_MHz": 1.1}, "Ba": {"Vzz_1e21_V_per_m2": 6.1, "asymmetry": 0.16, "isotope": "137Ba", "quadrupole_coupling_size_MHz": 34.8, "highest_NQR_line_MHz": 17.5}, "Mg": {"Vzz_1e21_V_per_m2": -0.78, "asymmetry": 0.42, "isotope": "25Mg", "quadrupole_coupling_size_MHz": 3.74, "highest_NQR_line_MHz": 1.09}, "Sb1": {"Vzz_1e21_V_per_m2": -12.5, "asymmetry": 0.93, "Vzz_axis": "at 88° to its shortest bond (to Mg)", "isotope": "121Sb", "quadrupole_coupling_size_MHz": 164, "highest_NQR_line_MHz": 44.0}, "Sb2": {"Vzz_1e21_V_per_m2": -16.4, "asymmetry": 0.76, "Vzz_axis": "along a", "isotope": "121Sb", "quadrupole_coupling_size_MHz": 216, "highest_NQR_line_MHz": 59.3}}}, "structure": {"cell": {"a": 5.089, "b": 9.8, "c": 8.508}, "sites": [["K", "2a", 0, 0.1581, 0], ["K", "2b", 0.5, 0.0757, 0.3201], ["Ba", "2a", 0, 0.4473, 0.3351], ["Mg", "2b", 0.5, 0.3221, 0.686], ["Sb", "2a", 0, 0.1844, 0.6045], ["Sb", "2b", 0.5, 0.3891, 0.0448]], "relaxed_in": "r²SCAN+rVV10", "starting_structure": "a calculated one, made by putting other elements into a structure from the Materials Project or the Crystallography Open Database and relaxing it with the learned potential PET-OMat"}, "ground_state": {"method": "r²SCAN+rVV10", "program": "dft", "energy_above_hull_meV_per_atom": 16, "magnetic_order": "none"}, "notes_on_the_results": {"notes": ["By Löwdin's projections, Sb1's p orbital along the axis of Vzz holds 1.60 electrons, and the two across it 1.53 each on average; Sb2's p orbital along the axis of Vzz holds 1.49 electrons, and the two across it 1.46 each on average. These counts move charge from anions to cations, so they compare only between sites with like neighbours, and to about 0.03 electron. In our tests an imbalance of under 0.2 electron followed the gradient poorly.", "Where the asymmetry is near 1, Vzz's sign and axis say little."]}, "run_times": {"this_property": ["r²SCAN+rVV10 single point with electric field gradients (12 atoms, 90 k-points): 60 s on 4 vCPUs (Intel Xeon).", "r²SCAN+rVV10 single point (12 atoms, 90 k-points): 97 s on 4 vCPUs (Intel Xeon).", "Together these used 10 vCPU-minutes."]}}